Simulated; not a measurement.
{"formula": "WAl4", "space_group": "Cm", "property": "relaxed structure and ground state", "method": {"name": "revPBE+D3", "program": "dft", "in_general": "The crystal is relaxed with density functional theory in a plane-wave PAW code, using revPBE+D3, with spin. That is revPBE, a GGA functional, with the D3(BJ) correction for dispersion forces. DFT starts from a learned potential's guess (PET-MAD or PET-OMat) where that lies near the starting structure, and from the starting structure too where the guess goes far. A few collinear magnetic orders are tried wherever a moment survives, and the relaxation keeps the starting symmetry unless such an order lowers it. All this is at 0 K, for perfectly ordered crystals, without zero-point energy, spin–orbit coupling or a Hubbard U."}, "values": {"volume_Å3_per_atom": 15.36, "density_g_per_cm3": 6.31, "formation_energy_eV_per_atom": -0.139, "band_gap_eV": 0.0, "magnetic_order": "none"}, "structure": {"cell": {"a": 5.192, "b": 17.507, "c": 5.141, "beta": 99.66}, "sites": [["W", "2a", 0, 0, 0], ["W", "4b", 0.1654, 0.3636, 0.6681], ["Al", "2a", 0.4856, 0, 0.8394], ["Al", "2a", 0.8483, 0, 0.479], ["Al", "4b", 0.1784, 0.119, 0.7766], ["Al", "4b", 0.2986, 0.233, 0.4153], ["Al", "4b", 0.3231, 0.3739, 0.193], ["Al", "4b", 0.3416, 0.0771, 0.3012], ["Al", "4b", 0.4709, 0.2491, 0.9286]], "relaxed_in": "revPBE+D3", "starting_structure": "a calculated one from the Materials Project", "before_relaxation": {"space_group": "Cm", "cell": {"a": 5.238, "b": 17.684, "c": 5.199, "beta": 99.7}, "sites": [["W", "2a", 0, 0, 0], ["W", "4b", 0.1607, 0.3634, 0.6632], ["Al", "2a", 0.486, 0, 0.8409], ["Al", "2a", 0.8436, 0, 0.4792], ["Al", "4b", 0.1753, 0.1183, 0.7773], ["Al", "4b", 0.2987, 0.2342, 0.4128], ["Al", "4b", 0.3148, 0.3754, 0.1868], ["Al", "4b", 0.3345, 0.077, 0.3039], ["Al", "4b", 0.4672, 0.2497, 0.9216]]}}, "notes_on_the_results": {"notes": ["Relaxed WAl₄: space group Cm, 15 atoms in the primitive cell, 15.36 Å³ per atom, 6.31 g/cm³", "Neighbours: W1 has 10 Al at 2.54 to 2.78 Å and 2 W at 3.26 Å. W2 has 11 Al at 2.53 to 2.80 Å and 1 W at 3.26 Å. Al1 and Al2 have 9 Al at 2.61 to 3.19 Å and 4 W at 2.66 to 2.80 Å. Al3 has 9 Al at 2.61 to 3.25 Å and 3 W (1 at 2.62, 1 at 2.65 and 1 at 2.70 Å). Al4 has 9 Al at 2.66 to 3.16 Å and 2 W at 2.71 and 2.77 Å. Al5 has 10 Al at 2.64 to 3.25 Å and 3 W (1 at 2.65, 1 at 2.69 and 1 at 2.71 Å). Al6 has 2 W at 2.53 and 2.54 Å and 10 Al at 2.70 to 3.16 Å [distorted icosahedron]. Al7 has 9 Al at 2.60 to 3.00 Å and 2 W at 2.68 and 2.76 Å.", "Formation energy: −0.139 eV per atom, from bcc W (space group Im-3m) and fcc Al (space group Fm-3m).", "Magnetism: no moments survive from a start with parallel spins.", "Band gap (revPBE+D3): none, so it is a metal. The density of states at the Fermi level, averaged over about 0.1 eV, is 0.35 per eV per atom."]}, "run_times": {"this_calculation": ["revPBE+D3 single point, 2 runs (15 atoms): 11 s (40 k-points, spin-polarised) and 11 s (162 k-points, light settings) on 4 vCPUs (AMD EPYC).", "revPBE+D3 single point, 2 runs (15 atoms): 7 s (162 k-points, spin-polarised, light settings) and 14 s (400 k-points) on 16 vCPUs (AMD EPYC).", "revPBE+D3 relaxation (15 atoms, 216 k-points, 7 steps): 33 s on 16 vCPUs (AMD EPYC).", "revPBE+D3 single point with band energies (15 atoms, 224 k-points, bands at 346 k-points): 17 s on 16 vCPUs (AMD EPYC).", "s-dftd3, D3 dispersion energies at several volumes (15 atoms): 1 s on 4 vCPUs (Intel Xeon).", "Together these used 20 vCPU-minutes."]}}